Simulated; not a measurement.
{"formula": "TiAu", "space_group": "P4/nmm", "property": "a structure, formation energy and energy above competing phases from up to four learned potentials", "method": {"name": "a look by learned potentials, starting from the crystal as relaxed in r²SCAN", "program": "UPET 0.3.1; MACE 0.3.16; ASE 3.30", "run_in": "the learned potential PET-MAD", "as_run": ["Learned potentials relaxed the crystal again, with its symmetry kept, so the structure and all values here come from their relaxations and not from DFT's. They give no moments and no gap. This is PET-MAD's structure."], "in_general": "Up to four learned potentials, and not DFT, relax the crystal, its elements and its likeliest competing phases: PET-MAD 1.6 and PET-OMATPES, which learned r²SCAN, and PET-OMat and MACE-MPA-0, which learned PBE. The first that suits it gives the values. None has dispersion or tells magnetic orders apart. For nine in ten dense, nonmagnetic crystals, volume was within 1% of r²SCAN's, and energy above competing phases within 25 meV per atom. ASE relaxes each structure, and our own scripts compare their energies. A gas is taken as a solid, with a fixed correction to r²SCAN's gas in the potentials that learned that functional."}, "notes": ["potential | learned from | space group | volume (Å³ per atom) | formation energy (eV per atom) | height above the lowest mixture (meV per atom) | height above the formula's lowest other listed structure (meV per atom)", "Fixed settings of the potentials' relaxations of a crystal and its competing phases, unless a run says otherwise: BFGS moves the atoms and the cell together, in steps of up to 0.15 Å, until the forces are under 0.003 eV/Å or ten energies in a row lie within 0.04 meV per atom. It stops after 300 steps, or fewer in a cell of over 20 atoms, and has then settled only if its energy moved by under 2 meV per atom in the last fifth of those steps."], "values": {"volume_in_a_learned_potential_at_its_own_relaxed_structure_in_Å³_per_atom": 16.91, "formation_energy_in_a_learned_potential_at_its_own_relaxed_structures_in_eV_per_atom": -0.462, "energy_above_competing_phases_in_a_learned_potential_at_its_own_relaxed_structures_in_meV_per_atom": -29}, "structure": {"origin_choice": 2, "cell": {"a": 3.326, "c": 6.085}, "sites": [["Ti", "2c", 0.25, 0.25, 0.136], ["Au", "2c", 0.25, 0.25, 0.6395]], "relaxed_in": "r²SCAN", "starting_structure": "a calculated one from the Materials Project"}, "notes_on_the_results": {"notes": ["Learned potentials relaxed the crystal again, with its symmetry kept, so the structure and all values here come from their relaxations and not from DFT's. They give no moments and no gap. This is PET-MAD's structure.", "Relaxed TiAu: space group P4/nmm, 4 atoms in the primitive cell, 16.91 Å³ per atom, 12.02 g/cm³", "{\"group\": \"P4/nmm\", \"origin\": 2, \"cell\": {\"a\": 3.311, \"c\": 6.172}, \"sites\": [[\"Ti\", \"2c\", 0.25, 0.25, 0.1334], [\"Au\", \"2c\", 0.25, 0.25, 0.6393]]}", "Neighbours: Ti has 6 Au (4 at 2.73, 1 at 3.05 and 1 at 3.12 Å) and 8 Ti (4 at 2.86 and 4 at 3.31 Å). Au has 6 Ti (4 at 2.73, 1 at 3.05 and 1 at 3.12 Å) and 4 Au at 2.91 Å.", "PET-MAD | r²SCAN | P4/nmm | 16.91 | −0.462 | −29 | −82", "PET-OMATPES | r²SCAN | P4/nmm | 16.81 | −0.491 | −18 | 1", "PET-OMat | PBE | P4/nmm | 17.12 | −0.453 | −15 | −41", "MACE-MPA-0 | PBE | P4/nmm | 16.84 | −0.434 | −34 | −68", "Each potential's energies are on its own scale. It relaxed the elements too, and the listed phases that were likeliest to compete: 5 compounds of other formulas and one other structure of this formula. In PET-MAD the energy above these competing phases is −29 meV per atom, which is the height above the mixture.", "In PET-MAD, PET-OMATPES and PET-OMat, the lowest mixture is 78% Ti₃Au₄ (structure by analogy, space group I4/mmm) and 22% Ti₃Au (from the Materials Project, space group Pm-3n), by atoms. In MACE-MPA-0, it is 60% TiAu₂ (from the Materials Project, space group I4/mmm) and 40% Ti₃Au (from the Materials Project, space group Pm-3n), by atoms. In each potential, the formula's lowest other listed structure is TiAu (from the Materials Project, space group Pmma).", "The two that learned r²SCAN differ by over 40 meV per atom in a height, although their atoms are arranged alike, so at least one of them is far off here.", "Relaxing the crystal took 9 steps in PET-MAD, 9 steps in PET-OMATPES (from PET-MAD's result), 10 steps in PET-OMat and 10 steps in MACE-MPA-0."]}, "run_times": {"this_calculation": ["The learned potentials MACE-MPA-0, PET-MAD, PET-OMat and PET-OMATPES, relaxation in each, 11 runs: from 17 s (8 atoms) to 41 s (2 atoms) on 4 vCPUs, summing to 4.8 min."]}}